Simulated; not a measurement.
{"formula": "CaSc5Zn6", "space_group": "Immm", "property": "relaxed structure and formation energy", "method": {"name": "r²SCAN", "program": "dft", "known_error": "On alloys and other crystals with few anions or none in our tests, it missed measured formation enthalpies by 0.05 eV per atom and volumes by 1.5% on average. Its competing phases and elements may have used any of our builds. Put on one zero, their energies agreed within 0.13 meV per atom in nine of ten, but about one magnetic run in fifty ended in another state."}, "notes": ["A learned potential took the relaxation's first steps, and DFT finished it. No distortion of lower symmetry was looked for, except any that an order of spins or orbitals brings, so the crystal may be unstable against one.", "The hull is built from a list of measured and predicted phases of these elements, in the same method. Most of those were relaxed by a learned potential and then loosely by DFT, which in a few left the potential's cell as it was.", "In our tests the cohesive energies of 22 transition metals missed by 0.4 eV per atom on average, and a compound carries its elements' errors in proportion.", "The states at the Fermi level are averaged over about 0.1 eV.", "A label such as Sc1 counts that element's sites, in the structure's order.", "The formation energy is relative to fcc Ca, hcp Sc (ferromagnetic in r²SCAN, unlike the real metal; the moments lower that metal by about 40 meV per Sc atom) and hcp Zn.", "Our list of phases has no other structure of this formula, so none was compared."], "values": {"formation_energy_eV_per_atom": -0.356, "energy_above_hull_meV_per_atom": 25, "cohesive_energy_eV_per_atom": 2.94, "band_gap_eV": 0.0, "states_at_fermi_level_per_eV_per_atom": 0.63, "unenhanced_sommerfeld_coefficient_mJ_per_K2_per_mol_of_atoms": 1.49, "density_g_per_cm3": 4.73, "volume_Å3_per_atom": 19.21, "magnetic_order": "none", "dimensions_of_bonding": 3, "is_polar": false, "nearest_neighbours_Å": {"Sc–Zn": 2.81, "Ca–Zn": 3.05}, "neighbours": {"Ca": "8 Zn at 3.05 Å and 6 Sc (4 at 3.32 and 2 at 3.36 Å)", "Sc1": "8 Zn (4 at 2.81 and 4 at 2.93 Å), 2 Ca at 3.36 Å and 4 Sc at 3.42 Å", "Sc2": "8 Zn (2 at 2.86 and 6 at 2.87 Å) and 6 Sc (2 at 3.36, 2 at 3.41 and 2 at 3.42 Å)", "Sc3": "8 Zn (2 at 2.86, 2 at 2.97 and 4 at 2.99 Å), 2 Ca at 3.32 Å and 4 Sc (2 at 3.36 and 2 at 3.41 Å)", "Zn1": "6 Sc (2 at 2.81, 2 at 2.86 and 2 at 2.97 Å), 1 Zn at 2.95 Å and 2 Ca at 3.05 Å", "Zn2": "7 Sc at 2.86 to 2.99 Å, 1 Ca at 3.05 Å and 3 Zn (1 at 3.15 and 2 at 3.27 Å)"}, "lowest_mixture_of_other_formulas": [{"formula": "ScZn", "space_group": "Pm-3m", "share_of_atoms": 0.833, "formation_energy_eV_per_atom": -0.407, "structure_is_from": "the Materials Project"}, {"formula": "CaZn", "space_group": "Pnma", "share_of_atoms": 0.167, "formation_energy_eV_per_atom": -0.252, "structure_is_by_analogy": true}], "energy_above_that_mixture_meV_per_atom": 25}, "structure": {"cell": {"a": 4.791, "b": 6.714, "c": 14.331}, "sites": [["Ca", "2a", 0, 0, 0], ["Sc", "2d", 0.5, 0, 0.5], ["Sc", "4i", 0, 0, 0.3294], ["Sc", "4j", 0.5, 0, 0.1604], ["Zn", "4h", 0, 0.2195, 0.5], ["Zn", "8l", 0, 0.2657, 0.1728]], "relaxed_in": "r²SCAN", "before_relaxation": {"source": "a calculated one from the Alexandria database", "space_group": "Immm", "cell": {"a": 4.811, "b": 6.775, "c": 14.406}, "sites": [["Ca", "2a", 0, 0, 0], ["Sc", "2d", 0.5, 0, 0.5], ["Sc", "4i", 0, 0, 0.3302], ["Sc", "4j", 0.5, 0, 0.1619], ["Zn", "4h", 0, 0.2235, 0.5], ["Zn", "8l", 0, 0.2628, 0.1725]]}}, "notes_on_the_results": {"notes": ["No lower state came from starting with parallel or opposed spins."]}, "run_times": {"relaxation_and_ground_state": ["The learned potential PET-MAD, first guess at the structure, which DFT may not use (12 atoms): 15 s on 4 vCPUs (AMD EPYC).", "r²SCAN single point, 10 runs (12 atoms): from 12 s (144 k-points, light settings) to 34 s (144 k-points, spin-polarised, light settings) on 4 vCPUs (AMD EPYC), summing to 3.8 min.", "r²SCAN single point, 2 runs: 11 s (12 atoms, 432 k-points) and 11 s (24 atoms, 72 k-points, spin-polarised, light settings) on 16 vCPUs (AMD EPYC).", "r²SCAN relaxation (12 atoms, 160 k-points, 5 steps): 12 s on 16 vCPUs (AMD EPYC).", "r²SCAN single point with band energies (12 atoms, 192 k-points, bands at 175 k-points): 17 s on 16 vCPUs (AMD EPYC).", "Together these used 30 vCPU-minutes."]}}